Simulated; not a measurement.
{"material": "amorphous SiO₂/largely crystalline HfO₂ with an oxide layer of 75% Ti and 25% Yb", "family": "dipole layers between amorphous silica and largely crystalline hafnia", "design": {"dopant": "Ti", "codopant": "Yb", "share": 25}, "added_cations_1e14_per_cm2": {"Ti": 5.44, "Yb": 1.81}, "method": "Learned potentials made this structure. NEP89 quenched the two films, and PET-MAD relaxed them, and then, with every mass set to 25 u, melted the middle of the stack at 5000 K, held it at 3200 K for 4.5 ps, cooled it to 1400 K in 9 ps and then to 100 K, and relaxed it. r²SCAN in VASP at 420 eV (PAW, Γ point, dipole correction) then relaxed it for up to 12 steps, towards 0.12 eV/Å. Atoms tagged 0 stayed where the potentials put them, and those tagged 2 moved as one body. A threshold shift is the vacuum step of a blank, which is the same stack with a layer of HfO₂, less this stack's. The learned potential is poor for open 4f shells, so it melted Lu in place of Yb, and only the DFT relaxation tells the two apart. There Yb is trivalent, with its 4f electrons held in the core, so their levels are left out of the gap. Our DFT code has no PAW file of Eu, Gd or Yb with 4f in the core, so VASP calculated these cells. The undoped ones are our DFT code's.", "check_against_measurements": "This method missed its check: for six elements, differences between mean shifts were 0.32 V off, where 0.25 was allowed and predicting no change gives 0.44. That supports a large change's direction, and not its size. The other quantities are unchecked. Measured with Ti alone, in other stacks: about +0.25 V for 1 nm of its oxide (Maeng et al., Applied Physics Letters 96, 082905, 2010). No measured shift was compared for Yb.", "limits": "There is no silicon channel, gate metal or fixed charge, and the layer was put at the interface by hand. The potentials have no explicit long-range electrostatics. PET-MAD's energies favour large dipoles more than r²SCAN's do, so it probably exaggerates differences between layers. The slab's free faces can set its gap. The melt's height is fixed by an assumed volume for each oxide, which the added thickness mostly repeats.", "note": "This is one small glass. Its step scatters from glass to glass by 0.6 to 1.2 V, depending on the layer, so only the mean of many is a prediction. A state's shares are of its weight inside VASP's PAW spheres, and another division would give other shares.", "zero_of_the_shifts": "The blank only adds HfO₂ to HfO₂, which should shift nothing, yet its vacuum step lies 0.26 ± 0.05 V from that of the stack with no layer, for an unknown cause. So the zero of these shifts is unsure by about that much, and those from the blank were mostly more negative than the measured ones. This layer's mean shift is negative from the blank and positive from the stack with no layer, so the calculation doesn't show which way it moves a threshold.", "threshold_shift_of_all_cells_V": {"mean": -0.087, "standard_error": 0.07, "cells": 126, "mean_from_the_stack_with_no_layer": 0.182}, "r2SCAN": {"vacuum_step_hafnia_less_silica_eV": -1.489, "slab_gap_eV": 3.369, "highest_filled_state_shares": {"O": 0.85, "Si": 0.01, "Hf": 0.0, "Yb": 0.13, "Ti": 0.0}, "lowest_empty_state_shares": {"O": 0.07, "Si": 0.0, "Hf": 0.02, "Yb": 0.0, "Ti": 0.91}, "threshold_shift_V": 0.124, "largest_force_left_eV_per_angstrom": 0.081, "dopants": {"Ti": {"effective_coordination_number": 4.31, "oxygen_bond_angstrom": 1.871, "share_of_its_oxygens_on_Si": 0.3, "share_of_its_oxygens_on_Hf": 0.4}, "Yb": {"effective_coordination_number": 5.51, "oxygen_bond_angstrom": 2.206, "share_of_its_oxygens_on_Si": 0.5, "share_of_its_oxygens_on_Hf": 0.58}}, "Si_O_Si_bridges": 43, "oxygens_on_one_Si": 10, "O_O_bonds": 0}, "structure_from_the_learned_potentials": {"cell_angstrom": [10.5, 10.5, 29.0], "elements": "O O O O O Si Si O Si Si Si Si O O O O O O Si O O O Si O Si Si O Si Si O O O O O O Si O O O O Si O O O O Si Si Si O O O Si Si Si O O O O O O O Si O O O Si O O Si Si O O Hf O O O Hf Hf O O O O Hf O O Hf O O Hf O Hf O O O Hf O O O O O Hf Hf O O O O O O O Hf O O O O O O O Hf Hf Hf Hf O O O O O Hf O O Hf Hf O O Hf Hf O O Hf Hf O Hf Hf O O O O O O Yb Ti O Ti O O O Ti O Yb Ti O O O Ti O O O Ti", "tags": "00011101110100101100001110110011101000110001010010101100001001111000111112211211212111211122221112222112222221121112112221112222221211211211122111111111111111111111111", "positions_angstrom": [[0.65, 7.372, 8.607], [7.923, 1.244, 8.836], [8.606, 9.774, 5.823], [1.736, 0.589, 15.046], [3.387, 9.71, 10.512], [7.548, 7.175, 9.986], [7.054, 9.508, 6.266], [6.284, 8.135, 10.474], [7.855, 2.862, 9.17], [6.477, 7.289, 15.01], [3.577, 5.791, 7.198], [3.091, 1.447, 14.913], [9.646, 9.429, 8.131], [1.666, 3.479, 5.271], [8.948, 7.985, 10.115], [0.365, 2.667, 7.369], [1.78, 3.778, 12.002], [4.108, 7.658, 9.468], [6.63, 6.561, 7.001], [2.725, 1.775, 6.893], [2.504, 6.864, 6.599], [7.392, 6.573, 8.446], [2.724, 2.448, 11.932], [0.875, 3.824, 14.791], [5.301, 3.737, 10.868], [6.426, 0.661, 8.573], [5.518, 0.011, 9.771], [9.179, 4.708, 11.107], [10.016, 9.482, 6.563], [9.395, 3.806, 5.498], [8.945, 3.382, 10.222], [7.905, 5.808, 10.94], [3.003, 8.494, 13.642], [0.58, 0.2, 6.38], [5.898, 3.909, 12.317], [1.262, 1.297, 7.382], [8.175, 3.65, 7.811], [7.003, 2.709, 5.572], [6.358, 3.078, 9.788], [4.938, 5.225, 10.261], [0.353, 3.848, 6.222], [1.536, 0.612, 8.811], [5.041, 6.431, 7.29], [3.964, 2.791, 10.937], [3.737, 4.37, 6.452], [3.841, 9.058, 14.896], [5.783, 1.675, 5.881], [3.136, 2.977, 5.887], [9.151, 4.256, 12.662], [4.432, 2.27, 5.154], [10.012, 5.751, 16.224], [7.929, 3.869, 6.225], [3.662, 6.147, 9.893], [1.939, 10.447, 10.261], [6.676, 9.743, 7.839], [6.801, 7.912, 6.096], [5.627, 1.62, 7.516], [6.175, 0.134, 5.44], [5.2, 8.26, 15.067], [0.434, 5.36, 6.839], [0.163, 8.031, 6.146], [10.262, 8.536, 9.345], [0.728, 9.336, 10.398], [6.255, 5.666, 15.269], [2.922, 8.89, 16.215], [0.928, 6.899, 7.052], [2.892, 5.455, 8.63], [7.207, 5.324, 6.114], [4.852, 9.011, 10.054], [1.394, 5.335, 11.746], [2.632, 6.161, 11.123], [0.996, 6.203, 13.056], [10.297, 2.473, 18.299], [1.482, 0.168, 21.833], [10.226, 8.273, 23.843], [3.188, 6.517, 20.141], [6.774, 7.908, 18.466], [3.229, 1.584, 22.316], [8.547, 9.032, 18.315], [7.188, 10.185, 15.769], [6.73, 0.214, 23.788], [1.352, 6.55, 18.183], [10.227, 6.833, 22.32], [5.058, 6.697, 18.227], [3.241, 1.325, 20.116], [8.386, 5.131, 19.788], [4.977, 7.947, 22.029], [10.262, 1.297, 20.123], [1.507, 10.456, 19.705], [3.437, 2.313, 16.202], [4.978, 9.42, 23.418], [8.489, 5.419, 21.834], [3.228, 0.215, 23.789], [8.475, 7.945, 22.032], [3.273, 2.597, 18.277], [3.261, 9.31, 19.604], [6.705, 1.321, 20.151], [6.724, 8.273, 23.846], [4.978, 2.698, 22.026], [6.73, 5.463, 23.788], [4.978, 4.17, 23.417], [1.487, 5.212, 19.691], [9.874, 10.487, 16.423], [10.231, 5.464, 23.793], [3.228, 5.465, 23.791], [3.229, 8.275, 23.844], [8.489, 0.167, 21.834], [1.48, 5.417, 21.834], [10.23, 0.213, 23.791], [10.186, 7.846, 18.677], [4.982, 3.832, 18.162], [8.478, 2.696, 22.031], [7.989, 4.092, 17.929], [10.301, 9.263, 20.108], [6.744, 6.58, 20.162], [1.478, 7.946, 22.033], [4.32, 0.182, 14.944], [8.042, 5.485, 16.482], [3.227, 6.835, 22.318], [6.726, 6.834, 22.32], [1.478, 9.42, 23.419], [8.511, 6.531, 18.326], [8.211, 4.198, 14.937], [1.145, 9.161, 17.976], [4.983, 0.171, 21.833], [10.23, 3.023, 23.84], [8.479, 9.419, 23.418], [6.726, 3.024, 23.842], [1.481, 2.696, 22.029], [1.481, 4.169, 23.418], [8.499, 10.453, 19.755], [3.23, 3.024, 23.843], [4.956, 1.276, 18.185], [4.922, 5.257, 19.684], [6.727, 1.586, 22.318], [10.23, 6.523, 20.232], [1.5, 1.339, 18.179], [8.482, 4.169, 23.418], [4.979, 10.417, 19.715], [6.708, 1.936, 16.494], [6.624, 2.637, 18.517], [10.23, 1.582, 22.317], [4.979, 5.42, 21.832], [1.508, 3.898, 17.764], [3.217, 2.103, 13.446], [7.228, 7.274, 13.611], [1.894, 1.175, 11.339], [0.104, 5.366, 10.751], [3.181, 7.789, 18.105], [0.977, 9.798, 16.125], [7.329, 7.496, 16.407], [1.684, 7.334, 14.28], [3.126, 4.021, 19.782], [6.686, 9.295, 19.999], [9.71, 2.653, 16.361], [8.501, 1.109, 15.954], [8.478, 1.407, 18.285], [7.186, 5.167, 13.278], [5.732, 0.332, 16.444], [8.929, 1.582, 14.239], [2.31, 6.177, 15.542], [0.468, 8.398, 15.063], [9.652, 3.242, 14.418], [5.434, 9.406, 17.768], [10.17, 4.028, 19.609], [6.684, 4.035, 20.067], [1.108, 4.946, 16.192]]}, "structure_after_r2SCAN": {"cell_angstrom": [10.5, 10.5, 29.0], "elements": "O O O O O Si Si O Si Si Si Si O O O O O O Si O O O Si O Si Si O Si Si O O O O O O Si O O O O Si O O O O Si Si Si O O O Si Si Si O O O O O O O Si O O O Si O O Si Si O O Hf O O O Hf Hf O O O O Hf O O Hf O O Hf O Hf O O O Hf O O O O O Hf Hf O O O O O O O Hf O O O O O O O Hf Hf Hf Hf O O O O O Hf O O Hf Hf O O Hf Hf O O Hf Hf O Hf Hf O O O O O O Yb Ti O Ti O O O Ti O Yb Ti O O O Ti O O O Ti", "tags": "00011101110100101100001110110011101000110001010010101100001001111000111112211211212111211122221112222112222221121112112221112222221211211211122111111111111111111111111", "positions_angstrom": [[0.65, 7.372, 8.607], [7.923, 1.244, 8.836], [8.606, 9.774, 5.823], [1.496, 0.776, 15.027], [3.363, 9.741, 10.527], [7.517, 7.219, 9.968], [7.054, 9.508, 6.266], [6.257, 8.174, 10.438], [7.818, 2.871, 9.172], [6.239, 7.491, 14.975], [3.577, 5.791, 7.198], [2.85, 1.647, 14.925], [9.646, 9.429, 8.131], [1.666, 3.479, 5.271], [8.934, 7.996, 10.107], [0.365, 2.667, 7.369], [1.661, 3.847, 11.947], [4.072, 7.682, 9.476], [6.63, 6.561, 7.001], [2.725, 1.775, 6.893], [2.504, 6.864, 6.599], [7.392, 6.573, 8.446], [2.624, 2.532, 11.911], [0.673, 4.048, 14.85], [5.264, 3.752, 10.855], [6.426, 0.661, 8.573], [5.491, 0.032, 9.753], [9.078, 4.77, 11.124], [10.016, 9.482, 6.563], [9.395, 3.806, 5.498], [8.859, 3.429, 10.259], [7.812, 5.872, 10.952], [2.778, 8.695, 13.634], [0.58, 0.2, 6.38], [5.913, 3.913, 12.288], [1.262, 1.297, 7.382], [8.175, 3.65, 7.811], [7.003, 2.709, 5.572], [6.298, 3.089, 9.75], [4.898, 5.256, 10.29], [0.353, 3.848, 6.222], [1.536, 0.612, 8.811], [5.041, 6.431, 7.29], [3.9, 2.85, 10.956], [3.737, 4.37, 6.452], [3.604, 9.262, 14.898], [5.783, 1.675, 5.881], [3.136, 2.977, 5.887], [9.021, 4.381, 12.692], [4.432, 2.27, 5.154], [9.749, 5.97, 16.234], [7.929, 3.869, 6.225], [3.624, 6.173, 9.898], [1.914, 10.47, 10.274], [6.676, 9.743, 7.839], [6.801, 7.912, 6.096], [5.627, 1.62, 7.516], [6.175, 0.134, 5.44], [4.961, 8.462, 15.058], [0.434, 5.36, 6.839], [0.163, 8.031, 6.146], [10.258, 8.538, 9.348], [0.71, 9.35, 10.401], [6.019, 5.864, 15.215], [2.678, 9.097, 16.21], [0.928, 6.899, 7.052], [2.892, 5.455, 8.63], [7.207, 5.324, 6.114], [4.82, 9.04, 10.051], [1.3, 5.414, 11.718], [2.564, 6.205, 11.105], [0.902, 6.29, 13.026], [10.034, 2.661, 18.308], [1.192, 0.354, 21.79], [9.936, 8.459, 23.8], [2.892, 6.709, 20.104], [6.501, 8.1, 18.453], [2.939, 1.771, 22.273], [8.264, 9.222, 18.307], [6.964, 10.369, 15.726], [6.44, 0.401, 23.744], [1.053, 6.716, 18.162], [9.937, 7.019, 22.276], [4.78, 6.901, 18.225], [2.964, 1.516, 20.094], [8.09, 5.328, 19.757], [4.688, 8.134, 21.986], [9.989, 1.487, 20.101], [1.236, 10.636, 19.677], [3.138, 2.532, 16.213], [4.688, 9.607, 23.375], [8.199, 5.606, 21.79], [2.938, 0.402, 23.746], [8.185, 8.132, 21.988], [2.995, 2.787, 18.276], [2.992, 9.519, 19.553], [6.414, 1.511, 20.121], [6.434, 8.46, 23.802], [4.688, 2.885, 21.983], [6.44, 5.65, 23.745], [4.688, 4.357, 23.373], [1.193, 5.394, 19.676], [9.642, 10.676, 16.44], [9.941, 5.65, 23.75], [2.938, 5.652, 23.748], [2.939, 8.462, 23.8], [8.199, 0.354, 21.79], [1.191, 5.604, 21.791], [9.94, 0.4, 23.748], [9.895, 8.042, 18.658], [4.696, 4.019, 18.166], [8.189, 2.883, 21.988], [7.676, 4.31, 17.904], [10.024, 9.463, 20.071], [6.47, 6.77, 20.134], [1.188, 8.132, 21.989], [4.073, 0.386, 14.971], [7.777, 5.688, 16.467], [2.937, 7.022, 22.275], [6.436, 7.021, 22.276], [1.189, 9.607, 23.375], [8.233, 6.73, 18.306], [7.993, 4.415, 14.939], [0.884, 9.319, 17.96], [4.693, 0.358, 21.79], [9.94, 3.21, 23.797], [8.189, 9.606, 23.375], [6.437, 3.211, 23.799], [1.191, 2.882, 21.986], [1.191, 4.356, 23.375], [8.216, 10.642, 19.731], [2.941, 3.21, 23.799], [4.677, 1.479, 18.165], [4.636, 5.445, 19.662], [6.438, 1.773, 22.274], [9.945, 6.725, 20.201], [1.229, 1.524, 18.176], [8.192, 4.356, 23.374], [4.706, 10.616, 19.688], [6.47, 2.126, 16.493], [6.34, 2.836, 18.502], [9.94, 1.769, 22.273], [4.69, 5.607, 21.789], [1.221, 4.083, 17.797], [3.056, 2.272, 13.459], [6.999, 7.481, 13.578], [1.849, 1.215, 11.337], [-0.007, 5.441, 10.747], [2.875, 7.961, 18.097], [0.737, 9.957, 16.095], [7.059, 7.687, 16.394], [1.475, 7.502, 14.244], [2.842, 4.221, 19.766], [6.401, 9.484, 19.976], [9.45, 2.853, 16.383], [8.266, 1.289, 15.946], [8.208, 1.608, 18.292], [7.022, 5.34, 13.248], [5.503, 0.516, 16.434], [8.722, 1.772, 14.245], [2.085, 6.422, 15.587], [0.229, 8.571, 15.017], [9.45, 3.44, 14.456], [5.198, 9.616, 17.75], [9.866, 4.226, 19.587], [6.401, 4.227, 20.048], [0.866, 5.19, 16.245]]}, "run_times": ["melt and quench of 2 cells with the learned potential PET-MAD, 64 runs (167 atoms): 2,597 to 5,814 s each on 4 vCPUs (AMD EPYC, Intel Xeon).", "r²SCAN relaxation in VASP, 128 runs (167 atoms): 1,083 to 16,173 s each on 16 vCPUs (AMD EPYC, Intel Xeon).", "HSE06 single point in VASP, 4 runs (167 atoms): 1,856 to 2,210 s each on 16 vCPUs (AMD EPYC, Intel Xeon)."]}